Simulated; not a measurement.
{"formula": "Pd2As2O7", "space_group": "C2/m", "property": "electric field gradients and quadrupole couplings", "method": {"name": "r²SCAN", "program": "dft", "known_error": "In our tests on 74 crystals, 83 quadrupole couplings of various elements lay typically 10% from the measured ones, and within 25% four times in five, though small ones can be far off."}, "notes": ["The gradients are for atoms at rest. Vzz is the tensor's principal value of largest size. A coupling is the size of eQVzz/h, for the isotope's tabulated quadrupole moment Q (Stone, IAEA, INDC(NDS)-0833, 2021). A site's number counts its element's sites in the structure's order."], "caution": "Some of these results are doubtful; see the notes after them.", "values": {"sites": {"Pd": {"Vzz_1e21_V_per_m2": null}, "As": {"Vzz_1e21_V_per_m2": 13.4, "asymmetry": 0.57, "Vzz_axis": "towards a neighbouring O", "isotope": "75As", "quadrupole_coupling_size_MHz": 101, "highest_NQR_line_MHz": 53.1}, "O1": {"Vzz_1e21_V_per_m2": 19.2, "asymmetry": 0.03, "isotope": "17O", "quadrupole_coupling_size_MHz": 11.9, "highest_NQR_line_MHz": 3.57}, "O2": {"Vzz_1e21_V_per_m2": 13.0, "asymmetry": 0.98, "isotope": "17O", "quadrupole_coupling_size_MHz": 8.03, "highest_NQR_line_MHz": 2.13}, "O3": {"Vzz_1e21_V_per_m2": 14.7, "asymmetry": 0.77, "isotope": "17O", "quadrupole_coupling_size_MHz": 9.07, "highest_NQR_line_MHz": 2.49}}}, "structure": {"cell": {"a": 8.727, "b": 8.612, "c": 4.568, "beta": 114.94}, "sites": [["Pd", "4g", 0, 0.3167, 0], ["As", "4i", 0.1735, 0, 0.4118], ["O", "2c", 0, 0, 0.5], ["O", "4i", 0.3447, 0, 0.7783], ["O", "8j", 0.1795, 0.1599, 0.2104]], "relaxed_in": "r²SCAN", "starting_structure": "a calculated one from the Alexandria database"}, "ground_state": {"method": "r²SCAN", "program": "dft", "energy_above_hull_meV_per_atom": 105, "magnetic_order": "none"}, "notes_on_the_results": {"notes": ["In 10²¹ V/m², Vzz comes out as −25.9 (asymmetry 0.07) at Pd. That isn't given as a value, since it's what is left of large parts that cancel, on which our codes have disagreed.", "By Löwdin's projections, As's p orbital along the axis of Vzz holds 0.64 electrons, and the two across it 0.66 each on average. These counts move charge from anions to cations, so they compare only between sites with like neighbours, and to about 0.03 electron. In our tests an imbalance of under 0.2 electron followed the gradient poorly.", "Where the asymmetry is near 1, Vzz's sign and axis say little.", "The remaining notes are on the crystal's structure and ground state.", "Another structure of this formula, one built by analogy with a form of Pd₂P₂O₇, in space group C2/c, lies 52 meV per atom below the crystal.", "In our tests on compounds of Rh, Ir, Pd, Pt or Au with oxygen or a halogen, so narrow a gap in r²SCAN was typically 45 to 65% narrower than HSE06's, which may itself be too wide."]}, "run_times": {"this_property": ["r²SCAN single point with electric field gradients (11 atoms, 288 k-points): 39 s on 4 vCPUs (Intel Xeon).", "r²SCAN single point (11 atoms, 288 k-points): 42 s on 4 vCPUs (Intel Xeon).", "Together these used 5.4 vCPU-minutes."]}}